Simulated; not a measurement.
{"formula": "SrVO2(PO4)", "space_group": "P2_1/c", "property": "electric field gradients and quadrupole couplings", "method": {"name": "r²SCAN", "program": "dft", "known_error": "In our tests on 74 crystals, 83 quadrupole couplings of various elements lay typically 10% from the measured ones, and within 25% four times in five, though small ones can be far off."}, "notes": ["The gradients are for atoms at rest. Vzz is the tensor's principal value of largest size. A coupling is the size of eQVzz/h, for the isotope's tabulated quadrupole moment Q (Stone, IAEA, INDC(NDS)-0833, 2021). A site's number counts its element's sites in the structure's order.", "The remaining notes are on the crystal's structure and ground state.", "In our tests on thirteen oxides of pentavalent V, the gap in r²SCAN was from 13% narrower than the measured one to 30% wider, and more often wider."], "caution": "Some of these results are doubtful; see the notes after them.", "values": {"sites": {"Sr": {"Vzz_1e21_V_per_m2": -4.75, "asymmetry": 0.19, "isotope": "87Sr", "quadrupole_coupling_size_MHz": 35.0, "highest_NQR_line_MHz": 5.81}, "V": {"Vzz_1e21_V_per_m2": -7.11, "asymmetry": 0.5, "Vzz_axis": "at 31° to its shortest bond (to O)", "isotope": "51V", "quadrupole_coupling_size_MHz": 8.94, "highest_NQR_line_MHz": 1.86}, "P": {"Vzz_1e21_V_per_m2": -2.67, "asymmetry": 0.88}, "O1": {"Vzz_1e21_V_per_m2": 2.75, "asymmetry": 0.32, "isotope": "17O", "quadrupole_coupling_size_MHz": 1.7, "highest_NQR_line_MHz": 0.501}, "O2": {"Vzz_1e21_V_per_m2": 8.0, "asymmetry": 0.16, "isotope": "17O", "quadrupole_coupling_size_MHz": 4.95, "highest_NQR_line_MHz": 1.48}, "O3": {"Vzz_1e21_V_per_m2": 9.62, "asymmetry": 0.46, "isotope": "17O", "quadrupole_coupling_size_MHz": 5.95, "highest_NQR_line_MHz": 1.72}, "O4": {"Vzz_1e21_V_per_m2": 1.88, "asymmetry": 0.76, "isotope": "17O", "quadrupole_coupling_size_MHz": 1.17, "highest_NQR_line_MHz": 0.321}, "O5": {"Vzz_1e21_V_per_m2": 8.94, "asymmetry": 0.44, "isotope": "17O", "quadrupole_coupling_size_MHz": 5.54, "highest_NQR_line_MHz": 1.6}, "O6": {"Vzz_1e21_V_per_m2": 8.14, "asymmetry": 0.49, "isotope": "17O", "quadrupole_coupling_size_MHz": 5.04, "highest_NQR_line_MHz": 1.45}}}, "structure": {"cell": {"a": 5.492, "b": 9.799, "c": 8.493, "beta": 91.08}, "sites": [["Sr", "4e", 0.1468, 0.1875, 0.425], ["V", "4e", 0.338, 0.59, 0.4116], ["P", "4e", 0.3362, 0.608, 0.7851], ["O", "4e", 0.0819, 0.6349, 0.3293], ["O", "4e", 0.1185, 0.5781, 0.8851], ["O", "4e", 0.257, 0.6617, 0.6182], ["O", "4e", 0.3106, 0.0735, 0.9672], ["O", "4e", 0.4739, 0.0311, 0.2702], ["O", "4e", 0.4924, 0.2169, 0.6411]], "relaxed_in": "r²SCAN", "starting_structure": "a measured one from the Crystallography Open Database"}, "ground_state": {"method": "r²SCAN", "program": "dft", "energy_above_hull_meV_per_atom": 0, "magnetic_order": "none"}, "notes_on_the_results": {"notes": ["By Löwdin's projections, V's d orbitals hold 3.20 electrons, and dxy + dx²−y² − (dxz + dyz)/2 − dz² is −0.25, with z along the axis of Vzz. These counts move charge from anions to cations, so they compare only between sites with like neighbours, and to about 0.03 electron. A positive imbalance makes Vzz more positive, but uneven p orbitals, which aren't counted, often outweigh it.", "Where the asymmetry is near 1, Vzz's sign and axis say little."]}, "run_times": {"this_property": ["r²SCAN single point with electric field gradients (36 atoms, 90 k-points): 18 s on 16 vCPUs (AMD EPYC).", "r²SCAN single point (36 atoms, 90 k-points): 28 s on 16 vCPUs (AMD EPYC).", "Together these used 12 vCPU-minutes."]}}